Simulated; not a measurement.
{"formula": "Ba3LuIr2O9", "space_group": "P6_3/mmc", "property": "Bader charges", "method": {"name": "r²SCAN, with Bader's analysis of the density", "program": "our DFT code", "known_error": "In our tests on over 100 crystals, our DFT code's and VASP's mean charges of an element differed by 0.01 e in the median, and by about 0.3 e at most, in perchlorates, where our DFT code's match a calculation with all the electrons."}, "notes": ["Sites are numbered by element in the order of the structure's list, and are given only where an element's atoms differ by 0.05 e or more.", "A Bader charge is not an oxidation state: in a salt it's usually smaller, and in an alloy it also counts how the atoms share the space.", "Our own script averages the atoms' charges, and gives any maximum of the density on a bond between two like atoms of a non-metal or metalloid to those atoms.", "Electrons between the atoms, as in an electride, count as an atom's unless the density has a maximum there.", "The values leave out spin–orbit coupling.", "The remaining notes are on the crystal's structure and ground state.", "Without a U, r²SCAN can turn an insulating oxide or halide with moments into a metal.", "r²SCAN can give a metal moments that are too large, or that the real one lacks, and can choose the wrong order."], "caution": "The crystal's structure or ground state is in some doubt; see the notes after the results.", "values": {"mean_charges_e": {"Ba": 1.61, "Lu": 2.17, "Ir": 1.81, "O": -1.18}, "charges_of_unlike_sites_e": {"O1": -1.08, "O2": -1.23}, "mean_basin_volumes_Å3": {"Ba": 22.3, "Lu": 11.1, "Ir": 11.2, "O": 12.6}}, "structure": {"cell": {"a": 5.854, "c": 14.438}, "sites": [["Ba", "2b", 0, 0, 0.25], ["Ba", "4f", "1/3", "2/3", 0.0909], ["Lu", "2a", 0, 0, 0], ["Ir", "4f", "1/3", "2/3", 0.664], ["O", "6h", 0.5084, 0.0168, 0.25], ["O", "12k", 0.1751, 0.3502, 0.5858]], "relaxed_in": "r²SCAN", "starting_structure": "a calculated one from the Materials Project"}, "ground_state": {"method": "r²SCAN", "program": "our DFT code", "energy_above_hull_meV_per_atom": 0, "magnetic_order": "ferromagnetic", "kind_of_order_is_decided_in_this_method": false}, "notes_on_the_results": {"notes": ["The remaining notes are on the crystal's structure and ground state.", "The magnetic order is undecided, since the lowest states are too close to rank with confidence.", "Spin–orbit coupling takes the ground state's density of states at the Fermi level from 0.28 to 0.38 per eV per atom."]}, "run_times": {"this_property": ["Our DFT code, r²SCAN single point with Bader charges (30 atoms, 324 k-points, spin-polarised): 1.8 min on 16 vCPUs (AMD EPYC)."]}}